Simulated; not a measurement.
{"formula": "Cu2ZnSiSe4", "space_group": "Pmn2_1", "property": "band gap", "method": {"name": "HSE06, without phonons or spin–orbit coupling, but for the values that name the coupling", "program": "dft", "known_error": "In our tests on 80 compounds of Cu or Ag, HSE06 missed the measured gap by 0.35 eV on average, and was usually too narrow."}, "values": {"band_gap_eV": 1.68, "gap_type": "direct", "valence_top_at": "Γ", "conduction_bottom_at": "Γ", "least_direct_gap_eV": 1.68, "band_gap_with_spin_orbit_eV": 1.66}, "measured": ["The measured band gap is about 2.35 eV, a direct gap, at room temperature, by electrolyte electroreflectance, on a single crystal, taken here to be of the form with space group Pmn2_1 (Levcenco et al., Journal of Alloys and Compounds, 2011).", "A measured gap includes the effects of vibrations and of spin–orbit coupling, which usually narrow it, and an optical one is lower again by the exciton's binding. Where the gap is indirect, a value that isn't said to be direct or indirect may be the lowest direct gap.", "Measured: band gap 2.2 eV (wurtz-stannite, 300 K, indirect).", "Measured: band gap 2.2 eV (orthorhombic, wurtzite-derived).", "Measured: smallest direct gap 2.35 eV (wurtz-stannite, 300 K)."], "structure": {"cell": {"a": 7.738, "b": 6.772, "c": 6.452}, "sites": [["Cu", "4b", 0.2478, 0.1732, 0], ["Zn", "2a", 0, 0.3484, 0.4899], ["Si", "2a", 0, 0.6688, 0.99], ["Se", "2a", 0, 0.3494, 0.8726], ["Se", "2a", 0, 0.6813, 0.3472], ["Se", "4b", 0.2399, 0.8369, 0.8704]], "relaxed_in": "r²SCAN", "starting_structure": "a calculated one from the Materials Project"}, "ground_state": {"method": "r²SCAN", "program": "dft", "energy_above_hull_meV_per_atom": 4, "band_gap_eV": 0.92, "magnetic_order": "none"}, "notes_on_the_results": {"notes": ["The gap with spin–orbit coupling is HSE06's, less the 0.02 eV that the coupling takes from the gap in r²SCAN on this structure."]}, "run_times": {"this_property": ["HSE06 single point with band energies (16 atoms, 54 k-points, bands at 2 k-points): 5.0 min on 16 vCPUs (Intel Xeon).", "r²SCAN+SOC single point with band energies (16 atoms, 48 k-points, with a search for the band edges): 8.8 min on 16 vCPUs (AMD EPYC).", "Together these used 3.7 vCPU-hours.", "Of these, the runs added for a study of the band edges with spin–orbit coupling used 2.4 vCPU-hours."]}}